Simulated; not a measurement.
{"formula": "AgNb3Se6", "space_group": "P6_3/mcm", "property": "band gap", "method": {"name": "HSE06, without phonons or spin–orbit coupling", "program": "dft", "known_error": "In our tests HSE06 left no gap in two magnets that are measured to have one of about 1 eV or more."}, "notes": ["The calculation keeps the crystal's symmetry, so it could miss a gap that needs orbitals or charges to order, or atoms to pair.", "Spin–orbit coupling, which is left out, can open a gap in a partly filled 4d or 5d shell.", "An atomic sphere holds only a third to three quarters of a 4d or 5d ion's spin."], "caution": "The crystal's structure or ground state is in some doubt; see the notes after the results.", "values": {"band_gap_eV": 0.0, "sizes_of_the_largest_moments_within_atomic_spheres_μB": {"Nb": 0.23}}, "structure": {"cell": {"a": 6.09, "c": 14.066}, "sites": [["Ag", "2b", 0, 0, 0], ["Nb", "2a", 0, 0, 0.25], ["Nb", "4c", "1/3", "2/3", 0.25], ["Se", "12k", 0.3394, 0, 0.1328]], "relaxed_in": "r²SCAN", "starting_structure": "a guess, made by putting other elements into another crystal's structure, and relaxing or resizing it with learned potentials"}, "ground_state": {"method": "r²SCAN", "program": "dft", "energy_above_hull_meV_per_atom": 18, "band_gap_eV": 0.0, "magnetic_order": "antiferromagnetic"}, "notes_on_the_results": {"notes": ["The remaining notes are on the crystal's structure and ground state.", "Only some starts reach its moments, and DFT often gives such a metal moments that the real one lacks, so this one's may not be real.", "In its magnetic order, a distortion shifts atoms by up to 0.02 Å, which is averaged out in the structure that is given."]}, "run_times": {"this_property": ["HSE06 single point with band energies, 2 runs (40 atoms, 4 k-points, bands at 9 k-points, spin-polarised): 4.9 to 7.2 min each on 32 vCPUs (Intel Xeon).", "PBEsol+U single point, 4 runs (40 atoms, 4 k-points, spin-polarised): 34 to 50 s each on 4 vCPUs (Intel Xeon), summing to 2.8 min.", "PBEsol+U search for the lowest filling of the orbitals (40 atoms, 4 k-points, spin-polarised, light settings): 9.1 min on 16 vCPUs (AMD EPYC).", "Together these used 9.0 vCPU-hours."]}}